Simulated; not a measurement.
{"formula": "TlSn2Cl5", "space_group": "I4/mcm", "property": "refractive index and optical absorption", "method": {"name": "r²SCAN+rVV10 by independent particles, moved to HSE06's gap, without excitons, local fields, phonons or spin–orbit coupling", "program": "dft", "known_error": "In our tests on 54 crystals with direct gaps over 1.2 eV, it missed the refractive index measured below the gap by 3% on average, while Abbe numbers were about a quarter too high, and absorption near the edge was often only half the measured."}, "notes": ["If p, d or f levels of Tl form a band edge, spin–orbit coupling mixes them, which can shrink the spread between polarisations.", "The onsets share the error of HSE06's gap. In our tests on 31 oxides and halides of Zn, Cd, Ga, In, Ge, Sn or Sb, HSE06's gap was nearly always narrower than the measured one, by 0.55 eV on average.", "In our tests on five halides of Tl or Pb, HSE06's gap with the coupling was 0.4 to 1.0 eV narrower than the measured one.", "Coordinates of k are in the reciprocal axes of the conventional cell.", "The remaining notes are on the crystal's structure and ground state.", "Without spin–orbit coupling, the gap in r²SCAN+rVV10 of a halide of Tl or Pb is typically about 10% too narrow."], "caution": "Some of these results are doubtful; see the notes after them.", "structure": {"cell": {"a": 7.959, "c": 13.709}, "sites": [["Tl", "4a", 0, 0, 0.25], ["Sn", "8h", 0.1744, 0.6744, 0], ["Cl", "4c", 0, 0, 0], ["Cl", "16l", 0.1652, 0.6652, 0.3635]], "relaxed_in": "r²SCAN+rVV10", "starting_structure": "a calculated one, made by putting other elements into a structure from the Materials Project or the Crystallography Open Database and relaxing it with the learned potential PET-OMat"}, "values": {"refractive_index_at_long_wavelengths": 2.2, "electronic_permittivity": 4.84, "refractive_index_at_589_nm": 2.3, "refractive_index_at_589_nm_by_polarisation": {"across c": 2.34, "along c": 2.24}, "birefringence_at_long_wavelengths": 0.068, "birefringence_at_589_nm": 0.097, "abbe_number": 15, "onset_of_direct_absorption_at_1_per_μm_eV": 3.83, "onset_above_band_gap_eV": 0.08, "onset_of_direct_absorption_at_10_per_μm_eV": 3.88, "direct_absorption_at_589_nm_per_μm": 0, "efficiency_of_an_ideal_solar_cell_0.5_μm_thick_by_direct_absorption_percent": 0.2}, "ground_state": {"method": "r²SCAN+rVV10", "program": "dft", "energy_above_hull_meV_per_atom": 0, "magnetic_order": "none"}, "notes_on_the_results": {"notes": ["Every transition is moved up by 0.53 eV, which makes the least direct gap 3.83 eV, as in HSE06. The band gap in HSE06 is 3.75 eV, and without phonons nothing is absorbed between the two.", "The transition across r²SCAN+rVV10's least direct gap, at a point near k = (0.27, 0.27, 0.95), is allowed: its Kane energy 2|p|²/m is 1.88 eV, as a mean over polarisations (2.8 across c and 0.00 along c).", "Some polarisation reaches 1 per μm at 3.83 eV, and at 4.14 eV all of them do, a spread of 0.31 eV. By axis, it is first reached at 3.83 eV across c and 4.14 eV along c.", "Up to 11 eV, the mean ε₂, smoothed by 0.1 eV, has peaks of 3.6 at 4.1 eV and 9.4 at 6.2 eV.", "Spin–orbit coupling, which is left out, narrows the least direct gap by 0.06 eV, and may move the onsets by as much."]}, "run_times": {"this_property": ["HSE06 single point with band energies (16 atoms, 16 k-points, bands at 6 k-points): 48 s on 16 vCPUs (Intel Xeon).", "r²SCAN+rVV10 single point with independent-particle optics (16 atoms, 36 k-points, 18-point k-mesh for the optics, 154 bands, k·p interpolation between the k-points): 1.7 min on 4 vCPUs (Intel Xeon).", "r²SCAN+rVV10 single point with independent-particle optics (16 atoms, 36 k-points, 1 k-point for the optics, 34 empty bands): 73 s on 4 vCPUs (Intel Xeon).", "Together these used 24 vCPU-minutes."]}}